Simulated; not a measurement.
{"film": "amorphous In–Ge oxide (In:Ge = 5:1)", "defect": "an oxygen vacancy", "series": "Oxygen vacancies in amorphous In–Ge oxide (In:Ge = 5:1), from site to site", "method": "Plane-wave PAW DFT in our DFT code, at the one k-point (¼, ¼, ¼) and at the film's own fixed lattice. r²SCAN found the structures, with the middle of a smooth cutoff at 330 eV in the searches and then at 540 eV. HSE06, DD-PBE0 and HISS are single points at those structures, at 510 eV. DD-PBE0 has 1/ε∞ = 0.26 of exact exchange, by the film's calculated ε∞, and HISS is a double range-separated hybrid. An even number of electrons was relaxed without spin, and then tested for a lower magnetic state in r²SCAN, but in the hybrids only at saddles with a narrow gap. \"HSE06, relaxed\" is no single point, but has each structure converged again in HSE06. At each charge DFT relaxed starting structures about the site, and for a full shell that stayed there a learned potential proposed more. The lowest form at the site was taken, which needn't be the lowest in the cell. Where hops were searched, it then settled, step by step, into any lower minimum that it reaches with its electrons kept, either over less than 0.2 eV or, if that minimum is no hop away, by a way no higher than its lowest hop. Values are for the settled form unless they say otherwise. A vacancy lies at that O site of the perfect film which is left over when all O are matched to those by the least movement, so it can move while trapped electrons stay on some of the same metals. An ionised one often settles at another site, and its main level then includes that move. Annealing, which wasn't done, would let an ionised one find lower sites and the glass close up further about it, and so raise its levels. Where no other start held two electrons, some moved metals or an O by 1 to 3 Å to make room for them, and how fast such a form arises is unknown. A formation energy has the Fermi level at the conduction edge, counts O from ½O₂ and H from ½H₂ at rest, and has Kumagai and Oba's correction for a charge's images. A level (q/q′) is the Fermi level at which those charges tie. Levels are counted from the same method's conduction edge in the perfect cell, with its atoms at rest, so a negative one is in the gap and a positive one in the band. That edge is at Γ, from a 2×2×2 mesh. Electrons that spread over more than a quarter of the atoms are the band's, and give no value. Atoms' shares and charges, lengths and harmonic wavenumbers are r²SCAN's. A free energy adds the ideal gas and three modes for each atom that comes or goes, and no other change in the film's vibrations or edges. To see whether the glass itself had relaxed, each full shell's form was undone, with any missing O put back in the best of up to 25 holes. A form one hop away wasn't, and may include such a gain. It's the end of one of the lowest few hops, and others may end lower. A metal counts as bonded to O and to H within 2.65 and 2.45 Å for In and 2.35 and 2.1 Å for Ge. A bond to O is broken or made if it passes that by 0.15 Å on both sides. Coordinates are in Å from the O, the vacant site, the H or the middle of two H.", "film's_making": "The film is modelled by 6 cubic and periodic cells of 155 atoms, with no surface and no hydrogen of their own. They're fully oxidised (In at +3, Ge at +4), so no cation dopes them, and they have no carriers. A learned potential cooled each from a melt, at 30 K/ps from 1,900 to 700 K, at no pressure. Its cations began mixed at random, and cells so small can't show whether they would separate. 1 more of this film's cells was dropped for beginning to crystallise. r²SCAN relaxed the cells to zero pressure, though a cube keeps a shear stress, mostly of 1 to 2 GPa, and aged them: it put a vacancy (neutral, and +2) or a proton at each O, or a hydride beside each metal atom, relaxed, undid that and relaxed again, and kept forms that were over 0.04 eV lower with no O–O or metal–metal bond. A wider search can still find lower ones. A sputtered or ALD film isn't made so, and its structure may differ.", "known_errors": "A random sample of defects was repeated, across some tens of amorphous oxides of In or Sn with various other cations. At the same structures, 34 r²SCAN levels differed in VASP by 0.03 eV, and 70 formation energies by 0.05 (root mean squares; 2 and 4% of the gap). From each method's conduction edge, 136 levels lay on average 0.53 eV higher in r²SCAN than in the RPA with G₀W₀'s edge, and 0.38 higher in HSE06 (20 and 14% of G₀W₀'s gap). DD-PBE0's and HISS's differed from the RPA's by 2 and 4% of it (root mean squares), though their gaps are 19 and 23% wider. None of those was a one-electron level, or that of a hydroxyl's own search. The following tests are of the same methods in amorphous In–Ga–Zn oxides, and not in this film. At 34 sites r²SCAN's search was repeated with twice the effort and another seed. Of their 60 forms, 49 kept their energy within 0.05 eV. Seven came out lower, by up to 0.4 eV (about 30% of r²SCAN's gap), and four higher, by up to 0.75. Forms in five compositions were relaxed again in cells eight times as large, in r²SCAN at the lower cutoff and with no new search. Some bare vacancies then gave their electrons to the band, and fell by 0.4 to 1.5 eV (30% of r²SCAN's gap or more), so the small cell can hold forms that a film wouldn't. They were all three neutral ones whose filled level lay within 0.3 eV of the conduction edge, three of 13 from there to 0.7, and seven of nine at +1 within 0.6, but none of 13 deeper forms. With electrons kept at the defect, 39 levels moved by 0.05 eV (root mean square; 4% of that gap), and 81 formation energies by 0.06, but 20 others, in which more than five atoms move over 0.5 Å, by 0.18 (15%). Where the ionised vacancy barely stays at its site, how far it settles depends on the search. ", "lab_check": "Nothing that this method gives for defects in this film has been checked against measurements. Against six measured amorphous oxides with Sn or Mg, HSE06's gaps were on average 31% too narrow, and HISS's and DD-PBE0's 12 and 15% off (root mean squares). What follows is of the same method in oxides of In, Ga and Zn alone. We found no measured thermodynamic level or formation energy of this defect in an amorphous film, so those and their trends with composition are unchecked. In crystalline ZnO, each method makes the vacancy deep, with no stable +1 charge, as is observed. Its filled level's depth there was 32% (1.0 eV) less than its absorption peak's energy in HSE06, which misses our bar of 0.8 eV, and 9 to 11% less in DD-PBE0 and HISS. With no bar set, 53 neutral vacancies' filled levels in amorphous InGaZnO₄ were compared with the mean optical depths of states in two sorts of transistor, which were put down to vacancies only by comparison with DFT. On average HSE06's were 17 and 31% too shallow, DD-PBE0's 36 and 13% too deep, and HISS's within 15%. HSE06's gap of amorphous InGaZnO₄ is 21% under measured ones, and DD-PBE0's and HISS's are 8 to 9% over.", "cell": {"atoms": "In50 Ge10 O95", "side_Å": 12.77, "film's_density_g/cm³": 6.45}, "site": "cell 5, site 136 (In2Ge), an O that was chosen at random, apart from its cell's others", "that_O_in_the_perfect_film": {"its_metals_(and_how_many_O_each_has)": "Ge at 1.73 Å (4 O), In at 2.04 Å (5 O), In at 2.24 Å (5 O)", "Bader_charge_e": -1.31, "electron's_potential_energy_over_the_mean_at_O_eV": -0.31, "atoms_within_3.5_Å_xyz": "O 0.00 0.00 0.00; Ge 1.45 -0.66 0.68; In -1.72 1.10 -0.04; In -0.50 -1.60 -1.48; O 1.51 -1.96 -0.50; O -1.94 -0.12 -2.05; O 1.01 -1.21 2.37; O -1.89 -0.75 2.09; O 1.88 2.05 -0.94; O 2.88 0.22 1.02; O -1.70 -2.59 -0.21; O -1.17 2.58 -1.39; Ge -0.64 -1.85 2.58; O -1.82 2.35 1.66"}, "cell's_gap_eV": {"r²SCAN": 1.22, "HSE06": 2.17, "DD-PBE0": 2.96, "HISS": 3.09, "HSE06, relaxed": 2.23}, "calculated_static_permittivity_in_the_correction": 15.0, "charges": [{"charge": "+2", "starting_structures": "28, of which 6 went to another place or bonding", "film's_change": {"furthest_move": "Ge by 0.93 Å", "move_over_0.5_Å": "1 Ge, 2 O and 1 In", "bonds_broken": "1 In–O", "bonds_made": "3 In–O and 1 Ge–O"}, "atoms_within_3.5_Å_xyz": "In -1.73 0.96 0.02; O 1.34 -1.88 -0.54; O -1.63 -0.67 1.83; O -1.79 -0.17 -1.85; Ge 2.02 -1.36 0.97; In -0.70 -2.00 -1.75; O 1.81 2.04 -0.80; O 1.04 -1.22 2.48; O -1.20 2.55 -1.26; O -1.75 -2.62 -0.20; Ge -0.59 -1.97 2.46; O 3.03 0.03 1.06; O -1.86 2.28 1.62", "formation_energy_eV": {"r²SCAN": 3.1, "HSE06": 3.27, "DD-PBE0": 3.98, "HISS": 4.47, "HSE06, relaxed": 3.32}, "of_which_the_images'_correction_in_r²SCAN_eV": 0.31, "a_lower_form_one_hop_away": {"hop": "the vacancy moves", "barrier_in_r²SCAN_eV": 0.73, "formation_energy_eV": {"r²SCAN": 2.25, "HSE06": 2.3, "DD-PBE0": 3.01, "HISS": 3.39, "HSE06, relaxed": 2.36}}}, {"charge": "+1", "starting_structures": "5, of which 1 gave electrons to the conduction band", "trapped_electrons": {"of_the_highest_filled_level": "Ge with 3 O has 27% (and gains 0.66 e)"}, "film's_change": {"furthest_move": "In by 0.55 Å", "move_over_0.5_Å": "1 In", "bonds_made": "2 In–O"}, "trapped_electrons'_Kohn–Sham_level_eV": {"r²SCAN": -1.28, "HSE06": -1.99, "DD-PBE0": -2.75, "HISS": -2.81, "HSE06, relaxed": -1.92}, "formation_energy_eV": {"r²SCAN": 3.66, "HSE06": 3.87, "DD-PBE0": 4.26, "HISS": 4.81, "HSE06, relaxed": 3.86}, "of_which_the_images'_correction_in_r²SCAN_eV": 0.1}, {"charge": "0", "starting_structures": "29, of which 4 gave electrons to the conduction band", "trapped_electrons": {"of_the_highest_filled_level": "Ge with 3 O has 16% (and gains 0.93 e), In with 5 O has 7% (and gains 0.27 e)", "closest_of_those_metals": "Ge–In at 2.83 Å, against 3.70 in the perfect film"}, "film's_change": {"furthest_move": "Ge by 0.50 Å"}, "atoms_within_3.5_Å_xyz": "Ge 1.09 -0.32 0.61; In -1.41 0.89 0.07; O 1.25 -1.70 -0.57; O -1.82 -0.22 -1.97; In -0.65 -1.97 -1.73; O 0.95 -1.18 2.32; O 1.82 2.02 -0.96; O -1.86 -0.74 2.08; O 2.73 0.27 0.99; O -1.18 2.47 -1.28; O -1.66 -2.61 -0.13; Ge -0.64 -1.88 2.60; O -1.79 2.30 1.66", "trapped_electrons'_Kohn–Sham_level_eV": {"r²SCAN": -1.16, "HSE06": -1.88, "DD-PBE0": -2.63, "HISS": -2.6, "HSE06, relaxed": -1.92}, "formation_energy_eV": {"r²SCAN": 2.83, "HSE06": 2.77, "DD-PBE0": 2.81, "HISS": 3.29, "HSE06, relaxed": 2.73}}], "level_(+2/0)_from_the_conduction_edge_eV": {"r²SCAN": -0.14, "HSE06": -0.25, "DD-PBE0": -0.59, "HISS": -0.59, "HSE06, relaxed": -0.29}, "that_level_with_the_lower_forms_one_hop_away_eV": {"r²SCAN": 0.29, "HSE06": 0.23, "DD-PBE0": -0.1, "HISS": -0.05, "HSE06, relaxed": 0.19}, "stable_charge_at_the_conduction_edge,_before_any_hop": {"r²SCAN": "0", "HSE06": "0", "DD-PBE0": "0", "HISS": "0", "HSE06, relaxed": "0"}, "those_methods_agree_on_it": true, "levels_with_every_charge_at_the_chosen_site_eV": {"(+2/+1)": {"r²SCAN": 0.56, "HSE06": 0.6, "DD-PBE0": 0.27, "HISS": 0.34, "HSE06, relaxed": 0.54}, "(+1/0)": {"r²SCAN": -0.83, "HSE06": -1.1, "DD-PBE0": -1.45, "HISS": -1.52, "HSE06, relaxed": -1.13}}, "correlation_energy_U_there,_the_second_electron's_level_less_the_first's_eV": {"r²SCAN": -1.39, "HSE06": -1.7, "DD-PBE0": -1.72, "HISS": -1.86, "HSE06, relaxed": -1.67}, "notes": ["In r²SCAN, HSE06 and relaxed HSE06, the other charge is the stable one after that hop."], "note_on_the_runs": "A run of rough relaxations has up to four, with the time of all and the steps of the longest.", "run_times": ["rough r²SCAN relaxations of a search, in our DFT code, 29 runs (154 to 155 atoms): 59 to 1,682 s each on 4 vCPUs (AMD EPYC, Intel Xeon).", "relaxations with a learned potential, and not DFT, 2 runs (154 atoms): 5 s each on one shared H100.", "r²SCAN relaxation and single point, in our DFT code, 4 runs (154 to 155 atoms): 191 to 785 s each on 8 vCPUs (AMD EPYC 9755, Intel Xeon).", "single points in HSE06, DD-PBE0, HISS, with the search for lower states, in our DFT code, 4 runs (154 to 155 atoms): 36 to 133 s each on one H100.", "HSE06 relaxation and single point, in our DFT code, 4 runs (154 to 155 atoms): 20 to 63 s each on one H100.", "the molecule O₂ in each method, in our DFT code (2 atoms): 46 s on one H200.", "r²SCAN force constants by finite differences, in our DFT code (155 atoms): 224 s on 8 vCPUs (AMD EPYC 9755).", "single points in r²SCAN, HSE06, DD-PBE0, HISS, with the search for lower states, in our DFT code (155 atoms): 113 s on one H100.", "single points in HSE06, with the search for lower states, in our DFT code (155 atoms): 34 s on one H100."]}